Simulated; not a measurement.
{"formula": "LiAm2O3", "space_group": "Immm", "property": "Bader charges", "method": {"name": "r²SCAN, with Bader's analysis of the density", "program": "our DFT code", "known_error": "In our tests on over 100 crystals, our DFT code's and VASP's mean charges of an element differed by 0.01 e in the median, and by about 0.3 e at most, in perchlorates, where our DFT code's match a calculation with all the electrons."}, "notes": ["Sites are numbered by element in the order of the structure's list, and are given only where an element's atoms differ by 0.05 e or more.", "A Bader charge is not an oxidation state: in a salt it's usually smaller, and in an alloy it also counts how the atoms share the space.", "Our own script averages the atoms' charges, and gives any maximum of the density on a bond between two like atoms of a non-metal or metalloid to those atoms.", "Electrons between the atoms, as in an electride, count as an atom's unless the density has a maximum there.", "The values leave out spin–orbit coupling.", "The remaining notes are on the crystal's structure and ground state.", "Nearly all the compounds of Am from which the hull is built are copies of like elements' compounds, so a missing competing phase is likelier than usual.", "A partly filled 5f shell has several states in r²SCAN, and a calculation can end in one that is up to 0.1 eV per atom above the lowest, with another gap and another ranking of the magnetic orders. In our tests, r²SCAN's volumes for metals with moments on americium ran from 4 to 15% too large. In our tests against measurement, r²SCAN bound trivalent americium too weakly, by about 0.8 eV for each Am atom, and tetravalent by 0.4. So it can make americium divalent where it really isn't.", "The ground state's moments on americium are the spins alone, without the orbital moments that spin–orbit coupling brings. In trivalent americium, the usual kind, the orbital moment cancels the spin, so americium may really have no moment.", "DFT can miss strong correlation in the 5f bands of americium, so the real states at the Fermi level may be quite different.", "Without a U, r²SCAN can turn an insulating oxide or halide with moments into a metal.", "r²SCAN can give a metal moments that are too large, or that the real one lacks, and can choose the wrong order."], "caution": "The crystal's structure or ground state is in some doubt; see the notes after the results.", "values": {"mean_charges_e": {"Li": 0.87, "Am": 1.71, "O": -1.43}, "charges_of_unlike_sites_e": {"O1": -1.49, "O2": -1.4}, "mean_basin_volumes_Å3": {"Li": 3.1, "Am": 18.8, "O": 13.2}}, "structure": {"cell": {"a": 3.337, "b": 3.736, "c": 12.889}, "sites": [["Li", "2a", 0, 0, 0], ["Am", "4i", 0, 0, 0.356], ["O", "2d", 0.5, 0, 0.5], ["O", "4i", 0, 0, 0.1689]], "relaxed_in": "r²SCAN", "starting_structure": "a guess, made by putting other elements into another crystal's structure, with its cell estimated from like compounds, by learned potentials and a fit to DFT's volumes"}, "ground_state": {"method": "r²SCAN", "program": "our DFT code", "energy_above_hull_meV_per_atom": 4, "magnetic_order": "ferromagnetic", "kind_of_order_is_decided_in_this_method": false}, "notes_on_the_results": {"notes": ["The remaining notes are on the crystal's structure and ground state.", "The magnetic order is undecided, since the lowest states are too close to rank with confidence.", "Spin–orbit coupling takes the ground state's density of states at the Fermi level from 0.67 to 0.84 per eV per atom. So large a change may come from a sharp peak, and is then unreliable."]}, "run_times": {"this_property": ["Our DFT code, r²SCAN single point with Bader charges (6 atoms, 1,200 k-points, spin-polarised): 29 s on 16 vCPUs (Intel Xeon)."]}}